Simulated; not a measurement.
{"formula": "V2SeS3", "space_group": "C2/m", "property": "electric field gradients and quadrupole couplings", "method": {"name": "r²SCAN+rVV10", "program": "dft", "known_error": "In our tests on 74 crystals, none a known magnet or with a U, 83 quadrupole couplings lay typically 10% from the measured ones, but small ones can be far off, and in four salts with nearly degenerate d orbitals Fe's Mössbauer splittings were mostly 1.6 to 3 times too large."}, "notes": ["The gradients are for atoms at rest. Vzz is the tensor's principal value of largest size. A coupling is the size of eQVzz/h, for the isotope's tabulated quadrupole moment Q (Stone, IAEA, INDC(NDS)-0833, 2021). A site's number counts its element's sites in the structure's order.", "The gradients are those of the magnetic state, whose order, uneven filling of the orbitals or slight distortion can give a site a gradient or an asymmetry that the structure's symmetry forbids. Where it makes a site's atoms differ, the largest is given. An NQR line leaves out the hyperfine field of that order, which would split it.", "The remaining notes are on the crystal's structure and ground state.", "Without a U, r²SCAN+rVV10 can turn an insulating sulfide or selenide with moments into a metal, as r²SCAN did GaV₄S₈ in our tests, though most such metals had no gap in HSE06 either.", "r²SCAN+rVV10 can give a metal moments that are too large, or that the real one lacks, and can choose the wrong order."], "caution": "Some of these results are doubtful; see the notes after them.", "structure": {"cell": {"a": 15.304, "b": 3.262, "c": 11.476, "beta": 127.67}, "sites": [["V", "4i", 0.2517, 0, 0.3841], ["V", "4i", 0.2471, 0, 0.8819], ["Se", "4i", 0.377, 0, 0.8127], ["S", "4i", 0.1298, 0, 0.9435], ["S", "4i", 0.1302, 0, 0.445], ["S", "4i", 0.3621, 0, 0.3009]], "relaxed_in": "r²SCAN+rVV10", "starting_structure": "a calculated one from the Alexandria database"}, "values": {"sites": {"V1": {"Vzz_1e21_V_per_m2": -4.66, "asymmetry": 0.33, "Vzz_axis": "at 53° to its shortest bond (to S)", "isotope": "51V", "quadrupole_coupling_size_MHz": 5.86, "highest_NQR_line_MHz": 1.24}, "V2": {"Vzz_1e21_V_per_m2": -4.29, "asymmetry": 0.25, "Vzz_axis": "at 49° to its shortest bond (to S)", "isotope": "51V", "quadrupole_coupling_size_MHz": 5.39, "highest_NQR_line_MHz": 1.15}, "Se": {"Vzz_1e21_V_per_m2": -11.3, "asymmetry": 0.81}, "S1": {"Vzz_1e21_V_per_m2": -3.97, "asymmetry": 0.24, "isotope": "33S", "quadrupole_coupling_size_MHz": 6.67, "highest_NQR_line_MHz": 3.37}, "S2": {"Vzz_1e21_V_per_m2": -4.02, "asymmetry": 0.22, "isotope": "33S", "quadrupole_coupling_size_MHz": 6.74, "highest_NQR_line_MHz": 3.4}, "S3": {"Vzz_1e21_V_per_m2": -3.9, "asymmetry": 0.11, "isotope": "33S", "quadrupole_coupling_size_MHz": 6.54, "highest_NQR_line_MHz": 3.28}}}, "ground_state": {"method": "r²SCAN+rVV10", "program": "dft", "energy_above_hull_meV_per_atom": 61, "magnetic_order": "ferromagnetic", "kind_of_order_is_decided_in_this_method": false}, "notes_on_the_results": {"notes": ["By Löwdin's projections, V1's d orbitals hold 3.75 electrons, and dxy + dx²−y² − (dxz + dyz)/2 − dz² is −0.16, with z along the axis of Vzz; V2's d orbitals hold 3.73 electrons, and dxy + dx²−y² − (dxz + dyz)/2 − dz² is −0.15, with z along the axis of Vzz. These counts move charge from anions to cations, so they compare only between sites with like neighbours, and to about 0.03 electron. A positive imbalance makes Vzz more positive, but uneven p orbitals, which aren't counted, often outweigh it.", "At Se, S1, S2 and S3, a coarser mesh of k-points may change the gradient by up to a quarter, or by 0.04 × 10²¹ V/m² where it is small.", "Where the asymmetry is near 1, Vzz's sign and axis say little.", "The remaining notes are on the crystal's structure and ground state.", "The magnetic order is undecided, since the lowest states are too close to rank with confidence."]}, "run_times": {"this_property": ["r²SCAN+rVV10 single point with electric field gradients, 2 runs (12 atoms, spin-polarised): 39 s (400 k-points) and 67 s (882 k-points) on 16 vCPUs (AMD EPYC).", "r²SCAN+rVV10 single point (12 atoms, 400 k-points, spin-polarised): 50 s on 16 vCPUs (AMD EPYC).", "Together these used 42 vCPU-minutes."]}}